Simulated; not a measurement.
{"material": "amorphous Al₁O₀.₃₃N₀.₇₈ on monolayer MoS₂", "family": "amorphous insulators on monolayer channels", "design": {"channel": "MoS2", "host": "Al", "guest": null, "share": 0.3, "nitrogen": 0.7}, "what": "one periodic stack of amorphous Al₁O₀.₃₃N₀.₇₈ and monolayer MoS₂, with two interfaces", "formula": "Al72Mo12H8N58O25S24", "method": "A stack is periodic, with one perfect trigonal prismatic sheet of 12 formula units between the two faces of a film of the insulator. The film was melted and quenched alone by the learned potential PET-MAD, with every mass set to 25 u, and four hydrogens on each face, which extra anions balance (two H₂O in an oxide). Restraints kept it within 21 Å, the anions apart, and each hydrogen on an anion near its face. That potential, with D3's dispersion, laid the sheet on the film and set the stack's height. Then r²SCAN+rVV10 relaxed its atoms for up to about eight steps at Γ, and r²SCAN at one other k-point lined up the sheet and the film's middle by the potentials at their atoms. The insulator's edges are medians over 6 cells of the glass alone, which PET-MAD quenched and r²SCAN relaxed. They are from PBE0 with 1/ε∞ of exact exchange, in one snapshot of PET-MAD's zero-point and 300 K vibrations. The sheet is cut from the 2H crystal, as r²SCAN+rVV10 relaxes that. Its edges are the free sheet's in HSE06, each moved as spin–orbit coupling moves r²SCAN's. The code is our DFT code, but for the crystal, the spin–orbit shifts and the glass's ε∞, which are VASP's.", "check_against_measurements": {"summary": "This method failed its check, against 20 barriers for holes by photoemission on MoS₂ and WS₂ of one or more layers. A change of insulator was 1.31 eV off (root mean square), where 0.5 was allowed and predicting no change gives 1.28. The values were 1.0 eV off, and the worst, one each of TiO₂ and ZnO, 2.5 eV. Three changes of channel on silica were 0.95 eV off, against 0.57. Six conduction edges by internal photoemission were from 0.4 eV too low to 1.4 eV too high. These figures are from before hydrogen was tethered to the anions in the melt. The channel's gap, which the barrier for electrons subtracts, is unchecked, as are the density, the permittivity and the bonds.", "properties": {}}, "caveats": ["The barriers rest on the dipoles of the film's faces, which the potential and the assumed amount of hydrogen set, and the standard errors leave that out. The potential feels no long-range field, and nothing keeps a film unpolarised. So a stack's barriers are for the film's middle, between faces whose own can differ by 2 eV. An insulator that is grown on a sheet may meet it quite differently, and its screening of the sheet's gap isn't included.", "A stack has a gap if r²SCAN gives it over 0.3 eV at its one k-point. The others are averaged in, and the mean is unsound if they are the majority.", "By our own rule, a cell is partly crystallised if its cations' strongest Bragg peak is over half a perfect crystal's. Glassy ones have 0.15 to 0.4 of it, and some lie between.", "The hybrid's gaps of these glasses can miss those of real films by about 2 eV either way. Silica's is 9.9 eV against a measured 8.9 (Afanas'ev and Stesmans, 2000).", "The quick quench leaves defects in some films, such as molecules of water, or silicon with under four anions."], "this_stack": {"electron_barrier_ev": 1.184, "hole_barrier_ev": 1.093, "r2scan_gap_at_one_k_point_ev": 1.275}, "mean_of_all_stacks": {"electron_barrier_ev": 1.55, "hole_barrier_ev": 0.725, "percent_with_a_gap": 93.75}, "partly_crystallised": false, "strongest_bragg_peak_of_the_cations": 0.176, "closest_pair_across_without_hydrogen": {"atoms": "S–O", "angstrom": 2.93}, "hydrogens_on_no_anion": 0, "oxygens_with_two_or_more_hydrogens": 0, "quench_ps": 14.4, "structure_from_learned_potential": {"lattice_angstrom": [[11.0, 0.0, 0.0], [-5.5, 9.526, 0.0], [0.0, 0.0, 25.904]], "sites_fractional": [["Mo", 0.1474, 0.6752, 0.0603], ["S", 0.8143, 0.3426, 0.9987], ["S", 0.8124, 0.3442, 0.1181], ["Mo", 0.314, 0.0091, 0.0603], ["S", 0.9825, 0.677, 0.9996], ["S", 0.9797, 0.6747, 0.1198], ["Mo", 0.1472, 0.1761, 0.0608], ["S", 0.813, 0.8414, 0.0001], ["S", 0.8141, 0.8429, 0.1203], ["Mo", 0.3134, 0.5091, 0.0612], ["S", 0.9811, 0.1755, 0.0001], ["S", 0.9805, 0.1757, 0.1193], ["Mo", 0.4808, 0.8417, 0.0603], ["S", 0.1489, 0.5101, 0.0001], ["S", 0.1452, 0.5081, 0.1208], ["Mo", 0.4804, 0.343, 0.0608], ["S", 0.1477, 0.0108, 0.0008], ["S", 0.1476, 0.0097, 0.1202], ["Mo", 0.6467, 0.6754, 0.0608], ["S", 0.3129, 0.3417, 0.0017], ["S", 0.3139, 0.3431, 0.1209], ["Mo", 0.8138, 0.0085, 0.0599], ["S", 0.4797, 0.6738, 0.0015], ["S", 0.4811, 0.6763, 0.1211], ["Mo", 0.6474, 0.1758, 0.059], ["S", 0.3143, 0.8423, 0.0003], ["S", 0.3137, 0.8421, 0.1205], ["Mo", 0.8136, 0.5097, 0.0589], ["S", 0.4792, 0.177, 0.0002], ["S", 0.4821, 0.1761, 0.1201], ["Mo", 0.9804, 0.8422, 0.06], ["S", 0.6452, 0.5095, 0.0002], ["S", 0.6484, 0.5092, 0.1202], ["Mo", 0.9807, 0.3429, 0.0596], ["S", 0.6471, 0.0076, 0.9997], ["S", 0.6481, 0.0105, 0.1198], ["N", 0.0191, 0.2629, 0.7937], ["N", 0.9397, 0.8823, 0.3527], ["Al", 0.894, 0.233, 0.4493], ["N", 0.7606, 0.663, 0.5768], ["N", 0.9349, 0.7274, 0.8087], ["N", 0.765, 0.6214, 0.2769], ["Al", 0.5845, 0.5163, 0.5506], ["Al", 0.7796, 0.9081, 0.4885], ["Al", 0.2218, 0.3659, 0.8238], ["Al", 0.6241, 0.9151, 0.3227], ["Al", 0.4267, 0.7331, 0.6776], ["Al", 0.2917, 0.0274, 0.6832], ["N", 0.8573, 0.1779, 0.5786], ["N", 0.5974, 0.6056, 0.8132], ["N", 0.8393, 0.3662, 0.482], ["Al", 0.4021, 0.5939, 0.356], ["Al", 0.1984, 0.3915, 0.5383], ["N", 0.984, 0.3569, 0.6817], ["N", 0.1448, 0.2034, 0.8719], ["N", 0.8057, 0.4078, 0.7684], ["Al", 0.971, 0.7258, 0.7332], ["Al", 0.2223, 0.5791, 0.4265], ["Al", 0.6108, 0.2817, 0.6014], ["O", 0.3561, 0.7933, 0.5554], ["N", 0.3183, 0.329, 0.7669], ["O", 0.3202, 0.957, 0.6242], ["N", 0.9062, 0.9299, 0.6198], ["N", 0.05, 0.7237, 0.5826], ["O", 0.735, 0.7681, 0.4406], ["N", 0.592, 0.7288, 0.3405], ["N", 0.071, 0.3282, 0.4841], ["Al", 0.1639, 0.7852, 0.6422], ["N", 0.7693, 0.2386, 0.3847], ["Al", 0.9411, 0.323, 0.3589], ["O", 0.5717, 0.4692, 0.7068], ["Al", 0.4292, 0.899, 0.8672], ["N", 0.532, 0.1822, 0.4328], ["Al", 0.9709, 0.5356, 0.4526], ["O", 0.0419, 0.4899, 0.3955], ["N", 0.2635, 0.8201, 0.8214], ["N", 0.1105, 0.8751, 0.6921], ["Al", 0.0105, 0.0934, 0.8215], ["Al", 0.9443, 0.8244, 0.5659], ["Al", 0.956, 0.4848, 0.7207], ["Al", 0.6432, 0.3052, 0.3765], ["Al", 0.2237, 0.0565, 0.2715], ["Al", 0.3138, 0.2846, 0.6113], ["N", 0.7021, 0.4235, 0.8747], ["N", 0.6067, 0.4599, 0.4834], ["Al", 0.6913, 0.0602, 0.5391], ["Al", 0.3505, 0.1775, 0.782], ["Al", 0.1615, 0.0979, 0.5112], ["O", 0.1636, 0.0441, 0.8023], ["N", 0.7033, 0.4998, 0.3733], ["N", 0.4409, 0.2298, 0.8445], ["Al", 0.9052, 0.3341, 0.8198], ["N", 0.9221, 0.4196, 0.3038], ["O", 0.2836, 0.555, 0.8155], ["Al", 0.4504, 0.6265, 0.8535], ["Al", 0.9397, 0.2079, 0.7287], ["Al", 0.4846, 0.5107, 0.7579], ["N", 0.0288, 0.7025, 0.3251], ["Al", 0.7193, 0.0328, 0.8065], ["Al", 0.5884, 0.093, 0.7123], ["N", 0.9624, 0.968, 0.517], ["Al", 0.8384, 0.5354, 0.3173], ["Al", 0.8316, 0.2833, 0.6345], ["O", 0.7957, 0.9961, 0.3464], ["Al", 0.2574, 0.1207, 0.8754], ["N", 0.0041, 0.5056, 0.8487], ["Al", 0.7144, 0.7999, 0.6026], ["Al", 0.5396, 0.4318, 0.8572], ["N", 0.4712, 0.7712, 0.891], ["O", 0.8538, 0.8082, 0.7278], ["N", 0.8753, 0.5726, 0.6823], ["O", 0.7497, 0.1031, 0.7384], ["N", 0.6557, 0.8678, 0.5449], ["Al", 0.481, 0.5262, 0.659], ["Al", 0.7601, 0.2381, 0.2728], ["O", 0.4707, 0.8952, 0.7068], ["Al", 0.3865, 0.9097, 0.7675], ["N", 0.6027, 0.2512, 0.3034], ["O", 0.7452, 0.1879, 0.8422], ["Al", 0.8652, 0.5807, 0.61], ["Al", 0.9296, 0.3617, 0.5439], ["Al", 0.7481, 0.6015, 0.4391], ["Al", 0.2199, 0.2684, 0.7051], ["Al", 0.4206, 0.431, 0.4677], ["Al", 0.7611, 0.8311, 0.3756], ["Al", 0.9699, 0.0905, 0.5768], ["Al", 0.1611, 0.6217, 0.8124], ["N", 0.8818, 0.2788, 0.2202], ["O", 0.2416, 0.6683, 0.6566], ["O", 0.1532, 0.1411, 0.3136], ["N", 0.2758, 0.2242, 0.457], ["O", 0.096, 0.6338, 0.7481], ["Al", 0.3373, 0.0911, 0.4437], ["Al", 0.4993, 0.0551, 0.3025], ["N", 0.3084, 0.9446, 0.2941], ["N", 0.1579, 0.6514, 0.4786], ["N", 0.1678, 0.2131, 0.5658], ["Al", 0.2699, 0.3207, 0.2836], ["Al", 0.79, 0.7755, 0.7959], ["O", 0.1447, 0.6215, 0.2537], ["N", 0.0681, 0.8872, 0.243], ["N", 0.2818, 0.6731, 0.3597], ["Al", 0.1483, 0.8167, 0.4701], ["N", 0.5144, 0.9628, 0.3633], ["N", 0.5065, 0.3764, 0.6004], ["Al", 0.9218, 0.7863, 0.2897], ["N", 0.3288, 0.4894, 0.4181], ["Al", 0.3791, 0.9782, 0.5574], ["Al", 0.322, 0.8611, 0.3618], ["Al", 0.1558, 0.474, 0.644], ["O", 0.5032, 0.0568, 0.8999], ["Al", 0.6289, 0.0792, 0.4154], ["Al", 0.6007, 0.214, 0.867], ["Al", 0.0353, 0.806, 0.3835], ["Al", 0.1684, 0.301, 0.43], ["N", 0.9483, 0.6918, 0.443], ["N", 0.2806, 0.4069, 0.6539], ["Al", 0.9901, 0.0734, 0.3475], ["N", 0.4129, 0.0798, 0.7397], ["N", 0.3945, 0.4538, 0.8806], ["Al", 0.1683, 0.6567, 0.5498], ["N", 0.3305, 0.2263, 0.2427], ["O", 0.5352, 0.9505, 0.8057], ["Al", 0.0409, 0.4263, 0.2458], ["N", 0.8089, 0.4019, 0.5875], ["N", 0.658, 0.2419, 0.6675], ["Al", 0.1058, 0.5841, 0.3271], ["N", 0.2222, 0.9128, 0.4071], ["Al", 0.8616, 0.536, 0.828], ["O", 0.1604, 0.3922, 0.2778], ["O", 0.6401, 0.0404, 0.2728], ["N", 0.5644, 0.1372, 0.5484], ["N", 0.2524, 0.9842, 0.5094], ["O", 0.1686, 0.9469, 0.8934], ["O", 0.4223, 0.4658, 0.3154], ["N", 0.4072, 0.525, 0.5296], ["O", 0.2801, 0.1731, 0.6664], ["N", 0.742, 0.0548, 0.4671], ["Al", 0.4711, 0.7148, 0.5565], ["O", 0.036, 0.124, 0.7063], ["N", 0.8283, 0.9525, 0.8172], ["Al", 0.6141, 0.5712, 0.3181], ["N", 0.5266, 0.698, 0.6256], ["N", 0.0174, 0.2226, 0.3868], ["N", 0.1145, 0.4792, 0.5748], ["Al", 0.7041, 0.4165, 0.7092], ["O", 0.4502, 0.618, 0.7181], ["Al", 0.1171, 0.8625, 0.8338], ["Al", 0.9754, 0.9414, 0.6856], ["Al", 0.6399, 0.296, 0.4893], ["Al", 0.1567, 0.7861, 0.2643], ["H", 0.3939, 0.2571, 0.2115], ["H", 0.5494, 0.2887, 0.2824], ["H", 0.0425, 0.8949, 0.206], ["H", 0.8696, 0.2102, 0.1921], ["H", 0.1108, 0.2262, 0.9051], ["H", 0.3454, 0.4186, 0.9148], ["H", 0.555, 0.8148, 0.9151], ["H", 0.7439, 0.4579, 0.9105]]}, "structure_after_r2scan": {"lattice_angstrom": [[11.0, 0.0, 0.0], [-5.5, 9.526, 0.0], [0.0, 0.0, 25.904]], "sites_fractional": [["Mo", 0.0622, 0.6242, 0.0574], ["S", 0.728, 0.2895, 0.9971], ["S", 0.7267, 0.2893, 0.1175], ["Mo", 0.2277, 0.9568, 0.0571], ["S", 0.8953, 0.6236, 0.9971], ["S", 0.8954, 0.6236, 0.118], ["Mo", 0.0613, 0.1234, 0.0576], ["S", 0.7266, 0.7887, 0.9973], ["S", 0.7282, 0.7901, 0.1182], ["Mo", 0.2288, 0.4577, 0.0584], ["S", 0.8945, 0.1233, 0.997], ["S", 0.8942, 0.1219, 0.1171], ["Mo", 0.3949, 0.7899, 0.0581], ["S", 0.0624, 0.4571, 0.9974], ["S", 0.0623, 0.4584, 0.1178], ["Mo", 0.3949, 0.29, 0.0585], ["S", 0.06, 0.9566, 0.9973], ["S", 0.061, 0.9567, 0.1172], ["Mo", 0.5608, 0.6232, 0.0583], ["S", 0.2292, 0.2912, 0.9985], ["S", 0.2275, 0.2899, 0.1186], ["Mo", 0.7272, 0.9558, 0.0576], ["S", 0.3944, 0.6233, 0.998], ["S", 0.395, 0.6239, 0.119], ["Mo", 0.5608, 0.1231, 0.0572], ["S", 0.2293, 0.7906, 0.9969], ["S", 0.2278, 0.791, 0.118], ["Mo", 0.7286, 0.4567, 0.0577], ["S", 0.3938, 0.1246, 0.9971], ["S", 0.3944, 0.122, 0.1179], ["Mo", 0.8941, 0.7896, 0.0575], ["S", 0.5614, 0.4566, 0.9981], ["S", 0.5623, 0.4567, 0.1186], ["Mo", 0.8947, 0.2903, 0.0576], ["S", 0.5608, 0.9561, 0.998], ["S", 0.5616, 0.9573, 0.1182], ["N", 0.0373, 0.2746, 0.7945], ["N", 0.9603, 0.8945, 0.3533], ["Al", 0.9145, 0.2468, 0.4497], ["N", 0.7801, 0.6744, 0.5774], ["N", 0.9536, 0.7391, 0.8097], ["N", 0.7855, 0.634, 0.2769], ["Al", 0.604, 0.5276, 0.5513], ["Al", 0.7993, 0.9196, 0.489], ["Al", 0.2403, 0.3769, 0.8248], ["Al", 0.6457, 0.9287, 0.3225], ["Al", 0.4454, 0.7438, 0.6782], ["Al", 0.3106, 0.0385, 0.6839], ["N", 0.876, 0.1892, 0.5796], ["N", 0.6145, 0.616, 0.8145], ["N", 0.8597, 0.3785, 0.4832], ["Al", 0.4218, 0.6061, 0.356], ["Al", 0.2174, 0.4033, 0.5383], ["N", 0.0031, 0.3678, 0.6827], ["N", 0.1609, 0.2132, 0.8725], ["N", 0.8248, 0.4188, 0.7697], ["Al", 0.9893, 0.7368, 0.7344], ["Al", 0.24, 0.5874, 0.427], ["Al", 0.6292, 0.2926, 0.6024], ["O", 0.3757, 0.8049, 0.5558], ["N", 0.3365, 0.3402, 0.7677], ["O", 0.3387, 0.968, 0.6248], ["N", 0.9261, 0.9411, 0.6203], ["N", 0.0689, 0.7346, 0.5833], ["O", 0.7548, 0.7802, 0.4406], ["N", 0.6118, 0.7415, 0.3401], ["N", 0.0936, 0.3425, 0.483], ["Al", 0.1827, 0.7957, 0.6429], ["N", 0.79, 0.2516, 0.3862], ["Al", 0.9597, 0.3336, 0.3591], ["O", 0.5908, 0.4804, 0.7077], ["Al", 0.4486, 0.9101, 0.8682], ["N", 0.5518, 0.1933, 0.4333], ["Al", 0.9909, 0.5472, 0.4537], ["O", 0.0604, 0.5018, 0.396], ["N", 0.2816, 0.8315, 0.823], ["N", 0.1293, 0.8855, 0.693], ["Al", 0.0276, 0.1042, 0.8222], ["Al", 0.9638, 0.8357, 0.5665], ["Al", 0.975, 0.4956, 0.7219], ["Al", 0.6635, 0.3177, 0.3772], ["Al", 0.2446, 0.0686, 0.2712], ["Al", 0.3319, 0.2951, 0.6118], ["N", 0.7194, 0.4352, 0.8757], ["N", 0.6266, 0.4714, 0.4839], ["Al", 0.7107, 0.0715, 0.5397], ["Al", 0.3685, 0.1884, 0.7829], ["Al", 0.1808, 0.1098, 0.5114], ["O", 0.1822, 0.0548, 0.8042], ["N", 0.7229, 0.5127, 0.3736], ["N", 0.4587, 0.2411, 0.8455], ["Al", 0.9233, 0.3452, 0.8209], ["N", 0.9419, 0.4315, 0.3046], ["O", 0.3011, 0.5662, 0.8162], ["Al", 0.4681, 0.6367, 0.8541], ["Al", 0.9577, 0.2178, 0.7297], ["Al", 0.5033, 0.522, 0.7586], ["N", 0.0483, 0.7148, 0.3253], ["Al", 0.737, 0.0435, 0.8074], ["Al", 0.6061, 0.1038, 0.7135], ["N", 0.9822, 0.9797, 0.5175], ["Al", 0.8583, 0.5481, 0.3178], ["Al", 0.8498, 0.2933, 0.636], ["O", 0.8166, 0.0082, 0.3465], ["Al", 0.2746, 0.1319, 0.8761], ["N", 0.022, 0.5164, 0.8501], ["Al", 0.734, 0.8107, 0.6034], ["Al", 0.5563, 0.4423, 0.8584], ["N", 0.4901, 0.7813, 0.8923], ["O", 0.8721, 0.8191, 0.7287], ["N", 0.8938, 0.5829, 0.6834], ["O", 0.7677, 0.1133, 0.739], ["N", 0.6757, 0.8792, 0.5456], ["Al", 0.5002, 0.5367, 0.6595], ["Al", 0.7785, 0.2532, 0.2718], ["O", 0.4882, 0.9059, 0.7075], ["Al", 0.4033, 0.9192, 0.7685], ["N", 0.6224, 0.2638, 0.3041], ["O", 0.7632, 0.1986, 0.8431], ["Al", 0.8838, 0.5914, 0.611], ["Al", 0.9465, 0.3735, 0.5457], ["Al", 0.7679, 0.6133, 0.4394], ["Al", 0.2386, 0.2799, 0.7058], ["Al", 0.4409, 0.4438, 0.468], ["Al", 0.7809, 0.8427, 0.3755], ["Al", 0.9888, 0.1017, 0.5774], ["Al", 0.1792, 0.6331, 0.8138], ["N", 0.8963, 0.3017, 0.218], ["O", 0.2604, 0.6789, 0.6571], ["O", 0.1732, 0.1533, 0.313], ["N", 0.2963, 0.2359, 0.4573], ["O", 0.114, 0.6446, 0.7495], ["Al", 0.3576, 0.1024, 0.4445], ["Al", 0.5194, 0.0675, 0.303], ["N", 0.3288, 0.9566, 0.2946], ["N", 0.1782, 0.6631, 0.4791], ["N", 0.1865, 0.2251, 0.5659], ["Al", 0.2888, 0.3324, 0.2825], ["Al", 0.8084, 0.7871, 0.797], ["O", 0.162, 0.6334, 0.2534], ["N", 0.0895, 0.8993, 0.2433], ["N", 0.3008, 0.6837, 0.3598], ["Al", 0.1678, 0.8277, 0.4705], ["N", 0.5351, 0.9745, 0.3634], ["N", 0.5251, 0.3877, 0.6012], ["Al", 0.9429, 0.7983, 0.29], ["N", 0.3502, 0.5018, 0.4181], ["Al", 0.3981, 0.9897, 0.5581], ["Al", 0.3424, 0.8724, 0.3623], ["Al", 0.1742, 0.4843, 0.6445], ["O", 0.5221, 0.0685, 0.9006], ["Al", 0.6495, 0.091, 0.416], ["Al", 0.6189, 0.2258, 0.8678], ["Al", 0.0554, 0.8172, 0.384], ["Al", 0.1897, 0.3126, 0.4296], ["N", 0.9685, 0.7036, 0.4436], ["N", 0.2993, 0.4174, 0.6542], ["Al", 0.0108, 0.0855, 0.3476], ["N", 0.4311, 0.0901, 0.7407], ["N", 0.4091, 0.4625, 0.8814], ["Al", 0.1876, 0.6677, 0.5505], ["N", 0.3505, 0.2382, 0.2418], ["O", 0.5527, 0.96, 0.8064], ["Al", 0.0582, 0.4403, 0.2455], ["N", 0.8269, 0.4123, 0.5891], ["N", 0.6763, 0.2528, 0.6688], ["Al", 0.1239, 0.5952, 0.328], ["N", 0.2426, 0.9241, 0.4077], ["Al", 0.88, 0.5478, 0.8293], ["O", 0.1777, 0.4007, 0.2742], ["O", 0.6609, 0.0544, 0.273], ["N", 0.5838, 0.1488, 0.5489], ["N", 0.2722, 0.9962, 0.5096], ["O", 0.1869, 0.9592, 0.8953], ["O", 0.4412, 0.4782, 0.3148], ["N", 0.4271, 0.5371, 0.5301], ["O", 0.299, 0.1841, 0.6671], ["N", 0.7625, 0.0669, 0.4678], ["Al", 0.491, 0.7264, 0.5571], ["O", 0.0545, 0.1346, 0.7072], ["N", 0.8458, 0.9633, 0.8184], ["Al", 0.6336, 0.5836, 0.3178], ["N", 0.5461, 0.7094, 0.6262], ["N", 0.0385, 0.2352, 0.3864], ["N", 0.1325, 0.4894, 0.5751], ["Al", 0.7228, 0.4272, 0.7105], ["O", 0.4686, 0.6284, 0.7185], ["Al", 0.1353, 0.874, 0.8357], ["Al", 0.994, 0.9519, 0.6863], ["Al", 0.6593, 0.3074, 0.49], ["Al", 0.1773, 0.7981, 0.265], ["H", 0.4129, 0.2699, 0.2104], ["H", 0.5676, 0.3008, 0.2838], ["H", 0.0622, 0.9068, 0.2064], ["H", 0.8824, 0.2386, 0.1877], ["H", 0.1277, 0.2389, 0.9051], ["H", 0.361, 0.4291, 0.9159], ["H", 0.5771, 0.826, 0.9149], ["H", 0.7623, 0.4697, 0.9114]]}, "definitions": "The barrier for holes is the channel's valence edge less the insulator's, and that for electrons is the insulator's conduction edge less the channel's. By our own rule, the glass's valence edge passes over one filled level for every 20 anions, which in oxides usually puts it 0.2 to 0.7 eV under the highest, and with nitrogen can put it further. Its conduction edge passes over up to as many empty levels that are spread over fewer than ten atoms.", "run_times": ["r²SCAN and HSE06 on the channel in our DFT code, 2 runs (3 to 12 atoms): 8 to 30 s each on 16 vCPUs (AMD EPYC, Intel Xeon).", "melt, quench and vibrations of the glass with PET-MAD, 6 runs (135 atoms): 2,981 to 3,969 s each on 4 vCPUs (AMD EPYC).", "r²SCAN relaxation of the glass in our DFT code, 6 runs (135 atoms): 101 to 313 s each on 16 vCPUs (AMD EPYC, Intel Xeon).", "levels of the glass in our DFT code, once with HSE06 and twice with dielectric-dependent PBE0, 6 runs (135 atoms): 125 to 267 s each on 16 vCPUs (AMD EPYC).", "melt and quench of the film with PET-MAD, 16 runs (163 atoms): 945 to 3,179 s each on 4 vCPUs (AMD EPYC, Intel Xeon).", "relaxation of the sheet on the film with PET-MAD and D3, 16 runs (199 atoms): 350 to 1,351 s each on 4 vCPUs (AMD EPYC, Intel Xeon).", "r²SCAN+rVV10 relaxation of the stack in our DFT code, 16 runs (199 atoms): 61 to 206 s each on 16 vCPUs (AMD EPYC, Intel Xeon)."]}